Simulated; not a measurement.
{"formula": "Zn3WN4", "space_group": "I-42m", "property": "relaxed structure and formation energy", "method": {"name": "r²SCAN", "program": "dft", "known_error": "On compounds other than oxides and halides in our tests, it missed measured formation enthalpies by 0.06 eV per atom and volumes by 1.6% on average. Its competing phases and elements may have used any of our builds. Put on one zero, their energies agreed within 0.13 meV per atom in nine of ten, but about one magnetic run in fifty ended in another state."}, "notes": ["A learned potential took the relaxation's first steps, and DFT finished it. No distortion of lower symmetry was looked for, except any that an order of spins or orbitals brings, so the crystal may be unstable against one.", "The values with spin–orbit coupling rest on a further run, with no atom moved. All the others leave it out.", "The hull is built from a list of measured and predicted phases of these elements, in the same method. Most of those were relaxed by a learned potential and then loosely by DFT, which in a few left the potential's cell as it was.", "In our tests the cohesive energies of 22 transition metals missed by 0.4 eV per atom on average, and a compound carries its elements' errors in proportion.", "A label such as Zn1 counts that element's sites, in the structure's order.", "The formation energy is relative to hcp Zn, bcc W and N₂ molecules.", "The gap in r²SCAN is typically 20 to 30% too narrow, by our tests."], "structure": {"cell": {"a": 4.615, "c": 9.114}, "sites": [["Zn", "2a", 0, 0, 0], ["Zn", "4d", 0, 0.5, 0.25], ["W", "2b", 0, 0, 0.5], ["N", "8i", 0.2341, 0.2341, 0.3813]], "relaxed_in": "r²SCAN", "before_relaxation": {"source": "a calculated one from the Alexandria database", "space_group": "I-42m", "cell": {"a": 4.67, "c": 9.222}, "sites": [["Zn", "2a", 0, 0, 0], ["Zn", "4d", 0, 0.5, 0.25], ["W", "2b", 0, 0, 0.5], ["N", "8i", 0.2337, 0.2337, 0.3815]]}}, "values": {"formation_energy_eV_per_atom": -0.409, "energy_above_hull_meV_per_atom": 11, "cohesive_energy_eV_per_atom": 4.35, "band_gap_eV": 2.48, "gap_is_direct": false, "least_direct_gap_eV": 2.63, "density_g_per_cm3": 7.46, "volume_Å3_per_atom": 12.13, "magnetic_order": "none", "formation_energy_with_spin_orbit_eV_per_atom": -0.403, "band_gap_with_spin_orbit_eV": 2.46, "least_direct_gap_with_spin_orbit_eV": 2.56, "dimensions_of_bonding": 3, "is_polar": false, "nearest_neighbours_Å": {"W–N": 1.87, "Zn–N": 2.03}, "neighbours": {"Zn1": "4 N at 2.04 Å [ZnN₄ tetrahedron, angles 106 to 116°]", "Zn2": "4 N at 2.03 Å [ZnN₄ tetrahedron]", "W": "4 N at 1.87 Å [WN₄ tetrahedron]", "N": "1 W at 1.87 Å and 3 Zn (2 at 2.03 and 1 at 2.04 Å)"}, "shortest_distances_of_other_pairs_Å": {"Zn–Zn": 3.24, "Zn–W": 3.24}, "lowest_mixture_of_other_formulas": [{"formula": "ZnWN2", "space_group": "P6_3mc", "share_of_atoms": 0.5, "formation_energy_eV_per_atom": -0.437, "structure_is_by_analogy": true}, {"formula": "Zn3N2", "space_group": "Ia-3", "share_of_atoms": 0.417, "formation_energy_eV_per_atom": -0.029, "structure_is_from": "the Materials Project"}, {"formula": "N2", "space_group": "Pa-3", "share_of_atoms": 0.083, "formation_energy_eV_per_atom": -0.016, "structure_is_from": "the Materials Project"}], "energy_above_that_mixture_meV_per_atom": -177}, "measured": ["Measured on Zn3WN4 (Pmn21): band gap 4.0 eV (powder, diffuse reflectance)."], "notes_on_the_results": {"notes": ["Through its 4 N, each Zn shares corners with 8 Zn (Zn–N–Zn 106 to 107°) and 4 W. Through its 4 N, W shares corners with 12 Zn.", "The crystal lies 11 meV per atom above another structure of this formula, one from the Materials Project in space group Pmn2_1. That structure has a formation energy of −0.420 eV per atom and 12.2 Å³ per atom, and is listed with 16 atoms in its primitive cell. On its own mesh of k-points, that structure's gap is 3.0 eV in r²SCAN.", "No moments survive from a start with parallel spins.", "The band gap is indirect, from a point near k = (0.42, 0, 0) to the zone-boundary point k = (0, 0, 1). The least direct gap lies at the zone-boundary point k = (0, 0, 1). Here k is in the reciprocal axes of the conventional cell."]}, "run_times": {"relaxation_and_ground_state": ["The learned potential PET-MAD, first guess at the structure, which DFT may not use (8 atoms): 12 s on 4 vCPUs (AMD EPYC).", "r²SCAN single point, 3 runs (8 atoms): from 5 s (75 k-points) to 10 s (400 k-points) on 4 vCPUs (AMD EPYC), summing to 23 s.", "r²SCAN relaxation (8 atoms, 5×5×5 k-mesh, 5 steps): 8 s on 4 vCPUs (AMD EPYC).", "r²SCAN single point with band energies, 2 runs (8 atoms, 5×5×5 k-mesh): 7 s (bands at 14 k-points) and 10 s (bands at 70 k-points) on 4 vCPUs (AMD EPYC).", "r²SCAN+SOC single point with band energies (8 atoms, 75 k-points, bands at 9 k-points): 10 s on 4 vCPUs (AMD EPYC).", "Together these used 4.7 vCPU-minutes."]}}